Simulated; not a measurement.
{"formula": "Mg3Ni4Ga2", "space_group": "C2/m", "property": "electric field gradients and quadrupole couplings", "method": {"name": "r²SCAN", "program": "our DFT code", "known_error": "In our tests on 74 crystals, 83 quadrupole couplings of various elements lay typically 10% from the measured ones, and within 25% four times in five, though small ones can be far off."}, "notes": ["The gradients are for atoms at rest. Vzz is the tensor's principal value of largest size. A coupling is the size of eQVzz/h, for the isotope's tabulated quadrupole moment Q (Stone, IAEA, INDC(NDS)-0833, 2021). A site's number counts its element's sites in the structure's order."], "caution": "Some of these results are doubtful; see the notes after them.", "structure": {"cell": {"a": 8.93, "b": 3.981, "c": 7.701, "beta": 98.63}, "sites": [["Mg", "2a", 0, 0, 0], ["Mg", "4i", 0.3779, 0, 0.6082], ["Ni", "4i", 0.0889, 0, 0.6329], ["Ni", "4i", 0.2721, 0, 0.9148], ["Ga", "4i", 0.3084, 0, 0.2308]], "relaxed_in": "r²SCAN", "starting_structure": "a calculated one from the Alexandria database"}, "values": {"sites": {"Mg1": {"Vzz_1e21_V_per_m2": -2.17, "asymmetry": 0.29, "isotope": "25Mg", "quadrupole_coupling_size_MHz": 10.5, "highest_NQR_line_MHz": 3.09}, "Mg2": {"Vzz_1e21_V_per_m2": -1.4, "asymmetry": 0.53, "isotope": "25Mg", "quadrupole_coupling_size_MHz": 6.74, "highest_NQR_line_MHz": 1.93}, "Ni1": {"Vzz_1e21_V_per_m2": -3.12, "asymmetry": 0.33, "isotope": "61Ni", "quadrupole_coupling_size_MHz": 12.2, "highest_NQR_line_MHz": 6.22}, "Ni2": {"Vzz_1e21_V_per_m2": 2.82, "asymmetry": 0.08, "isotope": "61Ni", "quadrupole_coupling_size_MHz": 11.1, "highest_NQR_line_MHz": 5.53}, "Ga": {"Vzz_1e21_V_per_m2": 13.7, "asymmetry": 0.37, "Vzz_axis": "at 87° to its shortest bond (to Ni)", "isotope": "69Ga", "quadrupole_coupling_size_MHz": 56.7, "highest_NQR_line_MHz": 29.0}}}, "ground_state": {"method": "r²SCAN", "program": "our DFT code", "energy_above_hull_meV_per_atom": 117, "magnetic_order": "none"}, "notes_on_the_results": {"notes": ["By Löwdin's projections, Ga's p orbital along the axis of Vzz holds 0.98 electrons, and the two across it 1.06 each on average. These counts move charge from anions to cations, so they compare only between sites with like neighbours, and to about 0.03 electron. In our tests an imbalance of under 0.2 electron followed the gradient poorly.", "The gradient at Ni1 and Ni2 is less sure than the known error says. In our repeats of gradients over 0.3 × 10²¹ V/m² that passed our other checks, our DFT code's and VASP's sizes differed by over a quarter at 17 of 48 sites of Ni and 12 of 44 of Ir, against 4% of all others.", "At Mg1, Mg2, Ni1 and Ni2, a coarser mesh of k-points may change the gradient by up to a quarter, or by 0.04 × 10²¹ V/m² where it is small."]}, "run_times": {"this_property": ["Our DFT code, r²SCAN single point with electric field gradients, 2 runs (9 atoms): 47 s (1,470 k-points) and 93 s (3,240 k-points) on 16 vCPUs (Intel Xeon).", "Our DFT code, r²SCAN single point (9 atoms, 675 k-points): 22 s on 16 vCPUs (Intel Xeon).", "Together these used 43 vCPU-minutes."]}}